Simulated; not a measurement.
{"material": "amorphous Sr₃₈Si₃₂Al₃₀ oxide", "family": "silicate glasses and oxynitrides", "design": {"base": "Si", "second": "Al", "second_percent": 30, "third": "Sr", "third_percent": 38, "fourth": null, "fourth_percent": 0, "nitrogen": 0}, "nominal_atomic_percent": {"Al": 12.15, "O": 59.51, "Si": 12.96, "Sr": 15.38}, "method": "One cell of this glass, which learned potentials quenched from the melt and DFT then relaxed. One cell's values scatter about the glass's. Springs kept the hot anions from pairing. So fast a quench leaves more disorder than a real glass has, and the composition may really crystallise or unmix. VASP then calculated the cells in r²SCAN+rVV10 at one k-point, without spin. A cell counts as relaxed if no force is over 0.15 eV/Å. A learned potential proposes how the ions follow a strain or a field, and directions in which it slides are pinned. That can leave one cell's modulus a fifth too high. The moduli are Voigt's averages, an upper bound. Neighbours are counted within 1.32 times the cation's usual distance to its three nearest anions, and their means are over the cations. The mean bond length averages each kind of bond's median. The formation energy is from the elements' crystals and molecules, whose runs had their own cutoff and k-meshes, with no correction. The electrons' responses are plain r²SCAN's. The spectrum is of independent electrons on a finer mesh, with the empty bands raised by HSE06's shift. Tauc's line is fitted where α is 30,000 to 200,000 per cm, and no gap is given where it ends well below the cells' lowest transitions. The index is at 633 nm, from ε∞ in a finite field, with that spectrum's dispersion.", "check_against_measurements": {"summary": "Against measurements on dense films and bulk glasses of oxides and oxynitrides, this method's mean error, and its root-mean-square error in a change, were: density 1% low and 5% (45 cases); Young's modulus 18% low and 21% (29 cases); index 1% high and 3% (34 cases); dielectric constant κ 3% low and 37% (76 cases); Tauc gap 13% low and 23% (31 cases, and 1 with no value). Over amorphous materials of all sorts, they were 1% high and 2% for 50 bond lengths, and 1% high and 13% for 53 coordination numbers. No formation energy or thermal conductivity was compared.", "properties": {"density": {"bar": "met", "least_change_taken_as_resolved": "12%"}, "Young's modulus": {"bar": "missed, with an error in a change of 21% (23% among films), against a bar of 11% and 64% for predicting no change", "least_change_taken_as_resolved": "26%"}, "refractive index": {"bar": "missed, with an error in a change of 4.1% among films, against a bar of 3.5% and 19% for predicting no change", "least_change_taken_as_resolved": "7%"}, "dielectric constant κ": {"bar": "missed, with an error in a change of 37% (45% among films), against a bar of 15% and 90% for predicting no change", "least_change_taken_as_resolved": "45%"}, "Tauc gap": {"bar": "missed, with an error in a change of 23%, against a bar of 9% and 39% for predicting no change", "least_change_taken_as_resolved": "26%"}, "mean bond length": {"bar": "missed, with an error in a change of 2.7% among films, against a bar of 2% and 22% for predicting no change", "least_change_taken_as_resolved": "4%"}, "mean coordination number": {"bar": "missed, with an error in a change of 13% (15% among films), against a bar of 10% and 69% for predicting no change", "least_change_taken_as_resolved": "17%"}}}, "atoms_in_the_cell": {"Al": 12, "O": 59, "Si": 13, "Sr": 15}, "density_g_per_cm3": 3.518, "youngs_modulus_gpa": 78.86, "mean_coordination": 5.275, "mean_bond_length_angstrom": 2.156, "formation_energy_ev_per_atom": -3.209, "static_dielectric_constant": 8.897, "refractive_index": 1.65, "tauc_gap_ev": 5.486, "bulk_modulus_gpa": 56.534, "shear_modulus_gpa": 31.108, "electronic_dielectric_constant": 2.676, "hse06_gap_between_levels_at_gamma_ev": 4.515, "failures": [], "structure_from_the_learned_potential": {"cubic_cell_side_angstrom": 11.209, "positions_angstrom": {"Al": [[1.967, 10.33, 10.295], [9.327, 6.189, 0.445], [2.459, 8.426, 3.607], [9.007, 10.533, 8.299], [7.323, 1.087, 5.77], [9.034, 2.318, 3.898], [8.032, 7.859, 9.498], [9.529, 5.128, 4.57], [7.931, 3.544, 10.219], [11.191, 8.918, 7.155], [8.928, 2.201, 7.624], [0.107, 1.764, 9.648]], "O": [[2.17, 3.121, 2.622], [1.564, 5.663, 2.602], [9.749, 0.284, 9.592], [4.305, 8.163, 7.732], [4.264, 5.179, 0.469], [8.575, 3.344, 2.263], [8.593, 6.776, 8.244], [2.896, 10.603, 0.598], [8.702, 2.378, 5.857], [8.306, 8.033, 5.895], [7.435, 10.452, 5.478], [3.172, 10.179, 8.965], [10.598, 2.338, 8.114], [8.085, 0.657, 7.544], [7.757, 9.42, 8.786], [9.171, 5.408, 6.258], [8.014, 1.893, 10.766], [9.395, 7.795, 10.72], [1.684, 4.477, 4.951], [3.904, 4.912, 3.638], [3.771, 10.35, 6.425], [3.773, 8.257, 10.961], [4.89, 2.516, 1.175], [0.336, 6.865, 9.593], [10.369, 1.259, 3.448], [5.456, 9.781, 1.029], [5.61, 7.015, 3.95], [2.926, 1.261, 5.135], [9.923, 10.02, 6.478], [3.681, 2.948, 9.496], [8.105, 3.539, 8.442], [10.406, 6.418, 3.867], [10.765, 7.307, 6.692], [4.798, 10.854, 4.065], [10.276, 3.659, 4.197], [1.433, 0.673, 9.794], [10.445, 9.163, 8.728], [2.016, 3.411, 7.483], [3.131, 7.25, 4.753], [0.729, 9.158, 10.854], [8.92, 10.956, 0.943], [10.876, 6.343, 1.234], [3.555, 8.451, 2.276], [7.392, 1.511, 3.952], [0.878, 8.145, 2.867], [6.134, 4.489, 2.14], [2.217, 10.019, 4.281], [9.212, 4.727, 10.706], [7.819, 4.973, 4.099], [10.604, 1.727, 0.121], [4.742, 5.608, 6.089], [2.635, 5.381, 9.094], [1.075, 3.38, 10.013], [6.372, 4.166, 10.692], [1.698, 8.865, 7.171], [8.112, 6.03, 1.681], [9.182, 9.512, 3.798], [5.862, 2.016, 6.184], [6.587, 7.388, 10.283]], "Si": [[3.194, 9.314, 7.592], [7.7, 4.669, 2.507], [4.419, 6.17, 4.596], [5.341, 3.985, 0.748], [8.784, 9.551, 5.318], [9.213, 0.86, 11.052], [3.407, 10.962, 4.862], [2.307, 4.471, 3.493], [3.896, 9.342, 0.975], [0.251, 6.669, 2.721], [2.371, 3.771, 9.022], [10.89, 8.24, 10.02], [9.183, 6.943, 6.754]], "Sr": [[3.835, 1.616, 7.445], [5.55, 9.572, 9.772], [10.877, 10.439, 2.418], [5.73, 7.042, 1.485], [2.174, 6.018, 6.733], [2.135, 6.477, 0.076], [7.147, 10.759, 2.598], [0.667, 2.344, 5.469], [4.926, 2.289, 3.69], [6.875, 4.256, 6.301], [10.956, 3.348, 1.813], [2.786, 1.975, 0.381], [5.007, 5.83, 9.318], [10.487, 4.848, 8.666], [5.684, 8.729, 5.657]]}}, "structure_relaxed_by_dft": {"cubic_cell_side_angstrom": 11.163, "positions_angstrom": {"Al": [[1.986, 10.264, 10.262], [9.262, 6.183, 0.434], [2.428, 8.394, 3.623], [8.983, 10.484, 8.231], [7.317, 1.076, 5.703], [9.009, 2.299, 3.831], [7.983, 7.84, 9.445], [9.476, 5.081, 4.547], [7.877, 3.549, 10.157], [0.018, 8.88, 7.112], [8.906, 2.187, 7.556], [0.084, 1.717, 9.609]], "O": [[2.162, 3.118, 2.643], [1.527, 5.645, 2.614], [9.695, 0.307, 9.524], [4.329, 8.119, 7.758], [4.213, 5.172, 0.471], [8.545, 3.329, 2.208], [8.517, 6.748, 8.19], [2.854, 10.555, 0.647], [8.694, 2.378, 5.792], [8.315, 7.99, 5.83], [7.458, 10.405, 5.388], [3.216, 10.188, 8.939], [10.571, 2.312, 8.061], [8.073, 0.643, 7.458], [7.713, 9.385, 8.699], [9.149, 5.355, 6.24], [7.965, 1.907, 10.723], [9.349, 7.773, 10.655], [1.667, 4.482, 4.975], [3.89, 4.914, 3.659], [3.818, 10.287, 6.406], [3.71, 8.255, 10.878], [4.849, 2.486, 1.134], [0.332, 6.833, 9.525], [10.33, 1.228, 3.382], [5.414, 9.696, 1.072], [5.592, 7.026, 3.975], [2.941, 1.263, 5.159], [9.931, 9.973, 6.398], [3.649, 2.9, 9.505], [8.084, 3.514, 8.389], [10.315, 6.407, 3.868], [10.746, 7.258, 6.69], [4.801, 10.823, 4.032], [10.255, 3.644, 4.122], [1.411, 0.635, 9.755], [10.402, 9.145, 8.671], [1.986, 3.394, 7.487], [3.098, 7.229, 4.775], [0.718, 9.115, 10.818], [8.826, 10.855, 0.883], [10.807, 6.33, 1.234], [3.485, 8.348, 2.257], [7.365, 1.51, 3.896], [0.846, 8.131, 2.887], [6.088, 4.451, 2.109], [2.222, 9.99, 4.285], [9.158, 4.723, 10.646], [7.765, 4.912, 4.081], [10.551, 1.681, 0.145], [4.737, 5.614, 6.116], [2.613, 5.35, 9.1], [1.045, 3.351, 10.02], [6.313, 4.169, 10.607], [1.731, 8.829, 7.189], [8.057, 6.015, 1.675], [9.197, 9.438, 3.708], [5.856, 1.997, 6.143], [6.562, 7.407, 10.285]], "Si": [[3.232, 9.282, 7.591], [7.652, 4.636, 2.481], [4.4, 6.172, 4.62], [5.286, 3.966, 0.711], [8.809, 9.499, 5.23], [9.145, 0.848, 10.999], [3.424, 10.919, 4.857], [2.291, 4.472, 3.513], [3.848, 9.28, 0.99], [0.216, 6.658, 2.729], [2.35, 3.739, 9.028], [10.841, 8.209, 9.961], [9.161, 6.898, 6.716]], "Sr": [[3.856, 1.607, 7.445], [5.569, 9.622, 9.796], [10.854, 10.409, 2.294], [5.7, 7.012, 1.513], [2.148, 6.009, 6.76], [2.102, 6.447, 0.105], [7.116, 10.667, 2.606], [0.671, 2.328, 5.447], [4.911, 2.283, 3.666], [6.827, 4.229, 6.298], [10.925, 3.385, 1.747], [2.723, 1.937, 0.43], [4.95, 5.933, 9.276], [10.458, 4.802, 8.612], [5.741, 8.683, 5.72]]}}, "run_times": ["melt and quench on the learned potential PET-MAD-S 1.6 (with VASP's single points, to correct its pressure), 6 runs (99 to 101 atoms): 5,919 to 14,065 s each on 4 vCPUs (AMD EPYC).", "r²SCAN+rVV10 relaxation in VASP, 6 runs (99 to 101 atoms): 224 to 1,133 s each on 16 vCPUs (AMD EPYC, Intel Xeon).", "r²SCAN response to a field in VASP, 4 runs (99 to 101 atoms): 853 to 1,479 s each on 16 vCPUs (AMD EPYC, Intel Xeon).", "r²SCAN+rVV10 force constants in VASP, 4 runs (99 to 101 atoms): 476 to 714 s each on 16 vCPUs (AMD EPYC, Intel Xeon).", "r²SCAN+rVV10 elastic constants in VASP, 6 runs (99 to 101 atoms): 637 to 1,480 s each on 16 vCPUs (AMD EPYC, Intel Xeon).", "HSE06 levels in VASP, 4 runs (99 to 101 atoms): 204 to 291 s each on 16 vCPUs (AMD EPYC, Intel Xeon).", "r²SCAN optical spectrum in VASP, 4 runs (99 to 101 atoms): 618 to 727 s each on 16 vCPUs (AMD EPYC)."]}